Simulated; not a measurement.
{"formula": "CuNiF2", "space_group": "R-3m", "property": "phonon spectrum", "method": {"name": "harmonic phonons by finite displacements in r²SCAN+U+rVV10", "program": "Our DFT code for the forces and phonopy 4.13 for the interpolation, with our own scripts for the force constants and sums", "known_error": "In our tests of r²SCAN, 11 of 136 crystals with a measured structure had an imaginary mode, and in 7 crystals whose lowest mode was at 20i to 73i cm⁻¹, VASP's lay within 9 cm⁻¹ of it."}, "notes": ["The force constants are from frozen waves at 8 distinct wavevectors, on a superlattice that is at least 11 Å across.", "The electrons are smeared by 0.15 eV, which weakens any anomaly that comes from the Fermi surface.", "The zone's boundary is listed only where a wave doubles the cell.", "r²SCAN can invent an imaginary mode in a magnetic metal: in our test it gave a stable ferromagnet (hcp Co) a large one, in two programs.", "The k-points can move a metal's low modes far: in our tests a denser mesh raised one by half in one metal, and made a large imaginary one real in another.", "The dispersion's lines are in the reciprocal axes of the conventional cell, and run from Γ up to the wave that doubles the primitive cell. A point with * is interpolated, which is least sure for the lowest branches, and can make a real mode imaginary.", "A negative frequency is an imaginary one.", "Wavevectors q are in the reciprocal axes of the conventional cell.", "The remaining notes are on the crystal's structure and ground state.", "r²SCAN+U+rVV10 can choose the wrong magnetic order, or give one to a crystal that really has none."], "caution": "Some of these results are doubtful; see the notes after them.", "structure": {"cell": {"a": 2.858, "c": 23.478}, "sites": [["Cu", "3a", 0, 0, 0], ["Ni", "3b", 0, 0, 0.5], ["F", "6c", 0, 0, 0.1203]], "relaxed_in": "r²SCAN+U+rVV10 (U = 2.4 eV on Ni)", "starting_structure": "a calculated one from the Alexandria database"}, "values": {"has_imaginary_modes": true, "most_imaginary_frequency_cm-1": -82, "most_imaginary_at": "q = (0, 1/2, 1)", "highest_frequency_cm-1": 491, "optical_frequencies_at_gamma_cm-1": [17, 17, 65, 322, 322, 404, 404, 415, 472], "frequencies_at_zone_boundary_cm-1": {"q = (0, 1/2, 1)": [-82, 50, 96, 123, 158, 258, 318, 338, 422, 423, 446, 473], "q = (1/2, 0, 1/2)": [-82, 50, 96, 123, 158, 258, 318, 337, 422, 423, 446, 474], "q = (0, 0, 3/2)": [12, 12, 13, 13, 43, 52, 322, 322, 404, 404, 415, 477]}, "dispersion_cm-1": {"(ζ, 0, 0)": {"ζ = 0": [0, 0, 0, 17, 17, 65, 322, 322, 404, 404, 415, 472], "ζ = 3/8*": [-72, 48, 91, 101, 143, 233, 324, 361, 414, 417, 435, 488], "ζ = 3/4": [-48, 41, 56, 78, 102, 177, 328, 370, 410, 418, 424, 483], "ζ = 9/8*": [-19, 26, 31, 50, 62, 98, 325, 339, 406, 415, 437, 461], "ζ = 3/2": [-82, 50, 96, 123, 158, 258, 318, 338, 422, 423, 446, 473]}, "(ζ, ζ, 0)": {"ζ = 0": [0, 0, 0, 17, 17, 65, 322, 322, 404, 404, 415, 472], "ζ = 1/6*": [-53, 35, 59, 83, 134, 191, 345, 354, 410, 422, 432, 481], "ζ = 1/4": [-73, -29, 96, 101, 196, 230, 336, 356, 403, 435, 442, 466], "ζ = 1/3*": [-66, -66, 101, 115, 222, 222, 348, 348, 399, 440, 450, 451], "ζ = 1/2": [-82, 50, 96, 123, 158, 258, 318, 338, 422, 423, 446, 473]}, "(0, 0, ζ)": {"ζ = 0": [0, 0, 0, 17, 17, 65, 322, 322, 404, 404, 415, 472], "ζ = 3/8*": [4, 4, 13, 17, 17, 64, 322, 322, 404, 404, 415, 472], "ζ = 3/4*": [7, 7, 16, 16, 26, 61, 322, 322, 404, 404, 415, 474], "ζ = 9/8*": [10, 10, 15, 15, 37, 56, 322, 322, 404, 404, 415, 476], "ζ = 3/2": [12, 12, 13, 13, 43, 52, 322, 322, 404, 404, 415, 477]}}, "density_of_states": {"bin_width_cm-1": 25, "percent_of_modes": [2, 8, 4, 9, 5, 2, 3, 2, 2, 3, 1, 0, 2, 10, 5, 0, 13, 11, 5, 4], "percent_imaginary": 9.8}, "mean_frequency_cm-1": null, "zero_point_energy_meV_per_atom": null, "vibrational_entropy_J_per_K_mol_atoms": null, "isochoric_heat_capacity_J_per_K_mol_atoms": null}, "ground_state": {"method": "r²SCAN+U+rVV10", "program": "our DFT code", "energy_above_hull_meV_per_atom": 529, "magnetic_order": "ferromagnetic", "kind_of_order_is_decided_in_this_method": false}, "notes_on_the_results": {"notes": ["The imaginary modes weren't calculated again with more k-points, although too few can make one where the bands are steep.", "There are imaginary modes at 6 of the 8 wavevectors that were calculated. The lowest calculated mode is 82i cm⁻¹ at q = (0, 1/2, 1). It has 100% of its kinetic energy on Cu, and moves the atoms mostly perpendicular to c. Cu moves furthest. So the crystal, as calculated, would distort at 0 K, unless zero-point motion prevents it. Heat can make such a structure stable, which harmonic phonons can't show.", "The sums over the modes don't count as values, since they need every mode to be real. With every imaginary mode, which is 9.8% of all, taken as a real one of the same size, the sums over the zone give a mean frequency of 253 cm⁻¹, a zero-point energy of 47.1 meV per atom, and at 298 K an entropy of 30.3 and a heat capacity of 21.3 J/(K·mol of atoms). The lowest gap in the spectrum runs from 258 to 318 cm⁻¹.", "It's calculated as a metal, without LO–TO splitting, so if the real crystal has a gap, the top of each band of modes may be too low.", "The forces are those of its calculated ferromagnetic order at 0 K.", "The remaining notes are on the crystal's structure and ground state.", "The magnetic order is undecided, since the lowest states are too close to rank with confidence.", "The crystal comes out as a metal with its U, which suits insulators: a U favours moments, and an order of charges or orbitals that would open a gap can be missed."]}, "run_times": {"this_property": ["Our DFT code, r²SCAN+U+rVV10 single point, 34 runs (spin-polarised): from 10 s (4 atoms, 3,200 k-points) to 4.8 min (16 atoms, 800 k-points) on 16 vCPUs, summing to 63 min.", "phonopy, phonon spectrum and thermal properties from given force constants (4 atoms): 1 s on 4 vCPUs (Intel Xeon).", "phonopy, phonon density of states from given force constants (4 atoms): 1 s on 4 vCPUs (Intel Xeon).", "phonopy, phonon dispersion from given force constants (4 atoms): 1 s on 4 vCPUs (Intel Xeon).", "Together these used 17 vCPU-hours."]}}